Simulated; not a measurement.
{"formula": "LaRh6Ge3Si", "space_group": "P-6m2", "property": "electric field gradients and quadrupole couplings", "method": {"name": "r²SCAN", "program": "dft", "known_error": "In our tests on 74 crystals, 83 quadrupole couplings of various elements lay typically 10% from the measured ones, and within 25% four times in five, though small ones can be far off."}, "notes": ["The gradients are for atoms at rest. Vzz is the tensor's principal value of largest size. A coupling is the size of eQVzz/h, for the isotope's tabulated quadrupole moment Q (Stone, IAEA, INDC(NDS)-0833, 2021). A site's number counts its element's sites in the structure's order."], "caution": "Some of these results are doubtful; see the notes after them.", "values": {"sites": {"La": {"Vzz_1e21_V_per_m2": -4.47, "asymmetry": 0.0, "Vzz_axis": "along c", "isotope": "139La", "quadrupole_coupling_size_MHz": 22.3, "highest_NQR_line_MHz": 4.78}, "Rh1": {"Vzz_1e21_V_per_m2": 4.01, "asymmetry": 0.75}, "Rh2": {"Vzz_1e21_V_per_m2": -4.68, "asymmetry": 0.43}, "Ge": {"Vzz_1e21_V_per_m2": 7.91, "asymmetry": 0.25, "isotope": "73Ge", "quadrupole_coupling_size_MHz": 37.5, "highest_NQR_line_MHz": 6.21}, "Si": {"Vzz_1e21_V_per_m2": 0.69, "asymmetry": 0.0}}}, "structure": {"cell": {"a": 7.134, "c": 3.858}, "sites": [["La", "1a", 0, 0, 0], ["Rh", "3j", 0.5301, 0.4699, 0], ["Rh", "3k", 0.2041, 0.7959, 0.5], ["Ge", "3k", 0.7999, 0.2001, 0.5], ["Si", "1c", "1/3", "2/3", 0]], "relaxed_in": "r²SCAN", "starting_structure": "a calculated one from the Open Quantum Materials Database"}, "ground_state": {"method": "r²SCAN", "program": "dft", "energy_above_hull_meV_per_atom": 0, "magnetic_order": "none"}, "notes_on_the_results": {"notes": ["At Rh1, Rh2, Ge and Si, a coarser mesh of k-points may change the gradient by up to a quarter, or by 0.04 × 10²¹ V/m² where it is small."]}, "run_times": {"this_property": ["r²SCAN single point with electric field gradients (11 atoms, 1,377 k-points): 15 s on 16 vCPUs (AMD EPYC).", "r²SCAN single point with electric field gradients (11 atoms, 637 k-points): 32 s on 4 vCPUs (AMD EPYC).", "Together these used 6.1 vCPU-minutes."]}}